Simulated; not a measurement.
{"formula": "CaLaGa3OS6", "space_group": "P2_1", "property": "Bader charges", "method": {"name": "r²SCAN, with Bader's analysis of the density", "program": "our DFT code", "known_error": "In our tests on over 100 crystals, our DFT code's and VASP's mean charges of an element differed by 0.01 e in the median, and by about 0.3 e at most, in perchlorates, where our DFT code's match a calculation with all the electrons."}, "notes": ["Sites are numbered by element in the order of the structure's list, and are given only where an element's atoms differ by 0.05 e or more.", "A Bader charge is not an oxidation state: in a salt it's usually smaller, and in an alloy it also counts how the atoms share the space.", "Our own script averages the atoms' charges, and gives any maximum of the density on a bond between two like atoms of a non-metal or metalloid to those atoms.", "The remaining notes are on the crystal's structure and ground state.", "The gap in r²SCAN is typically 20 to 30% too narrow, by our tests."], "structure": {"cell": {"a": 6.058, "b": 9.33, "c": 9.325, "beta": 90.11}, "sites": [["Ca", "2a", 0.0118, 0, 0.4059], ["La", "2a", 0.013, 0.3044, 0.1005], ["Ga", "2a", 0.4295, 0.0275, 0.1234], ["Ga", "2a", 0.4307, 0.2808, 0.3765], ["Ga", "2a", 0.5003, 0.1554, 0.7441], ["O", "2a", 0.2842, 0.1606, 0.2422], ["S", "2a", 0.2065, 0.7867, 0.6165], ["S", "2a", 0.2071, 0.5174, 0.8854], ["S", "2a", 0.2493, 0.2193, 0.5791], ["S", "2a", 0.2504, 0.488, 0.3196], ["S", "2a", 0.2541, 0.0852, 0.9141], ["S", "2a", 0.2521, 0.8232, 0.1857]], "relaxed_in": "r²SCAN", "starting_structure": "a calculated one from the Materials Project"}, "values": {"mean_charges_e": {"Ca": 1.59, "La": 2.04, "Ga": 1.42, "O": -1.35, "S": -1.09}, "charges_of_unlike_sites_e": {"Ga1": 1.46, "Ga2": 1.45, "Ga3": 1.36, "S1": -1.16, "S2": -1.15, "S3": -1.05, "S4": -1.06, "S5": -1.07, "S6": -1.06}, "mean_basin_volumes_Å3": {"Ca": 14.2, "La": 21.1, "Ga": 12.0, "O": 15.3, "S": 29.4}}, "ground_state": {"method": "r²SCAN", "program": "our DFT code", "energy_above_hull_meV_per_atom": 0, "magnetic_order": "none"}, "run_times": {"this_property": ["Our DFT code, r²SCAN single point with Bader charges (24 atoms, 72 k-points): 23 s on 16 vCPUs (AMD EPYC)."]}}